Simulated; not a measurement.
{"conductor": "Mo (bcc)", "space_group": "Im-3m (229)", "shape": "a free-standing (110) film", "atoms_in_the_bare_cut's_repeat": "Mo13", "cover_on_the_upper_face": "N", "nominal_thickness_nm_at_r²SCAN's_lattice": 2.9, "series": ["The (110) films of Mo (bcc), with N on the upper face", "Covers on the 2.90 nm (110) film of Mo (bcc)"], "about": "The ballistic conductance counts the channels that are open along the current, with the atoms at rest. It's the most that this perfect periodic structure could pass, with ideal contacts, and isn't a resistivity: a real line conducts far less once it's longer than a mean free path, and roughness can scatter its surface's states most.", "method": "Plane-wave PAW DFT in VASP, in r²SCAN, PBEsol and RPBE, at 450 eV, with the datasets N and Mo_pv, about 13 Å of vacuum and no dipole correction. The structure is r²SCAN's, and in PBEsol and RPBE it's scaled evenly to that method's own bulk volume, without being relaxed again. The self-consistent run, which gives the work function, has a Gaussian smearing of 0.06 eV, and k-points that span 60 Å or more. In its fixed potential we took the bands and their slopes at 165 k-points in r²SCAN. Our own script then continued each level linearly across its cell of that mesh, found the chemical potential at 300 K, and averaged the number of open channels over the electrons' energies. The bulk's values are calculated likewise, along the same direction. The nominal thickness is that of a layer that holds the conductor's atoms at the bulk's mean volume for an atom. The adsorption energy is over the bare film and half of a molecule of N2, at 0 K and with no zero-point energy, so a negative one binds. 1 fΩ m² is 10⁻¹⁵ Ω m², and one quantum is 77.5 µS.", "structure_found_by": "It's a flat cut through the crystal. It keeps r²SCAN's bulk lattice along its plane, in the shortest repeat. PBEsol relaxed all its atoms, both as cut and from a shaken start with no symmetry. The shaken one ended no lower, to within 6 meV, so r²SCAN then relaxed the other. Longer repeats and other packings weren't searched, so it needn't be the lowest form, and a real film might reconstruct or break up. One N atom in each 2 of those repeats was then set on the upper face at 6 places in turn, and the whole film was shaken and relaxed in PBEsol. Those ended up to 0.00 eV apart, and r²SCAN relaxed the lowest, in any symmetry that it nearly had and that cost it no energy. Other coverages, other orders and starts beneath the face weren't tried. The cover has one atom in every 2 repeats of the bare film, or 7.1 per nm². It's perfectly ordered, so it changes the bands but scatters nothing. Its atoms lie 3.2 Å apart, in rows that are 4.5 Å apart and run at 55° to [1-1-1] and 0° to [001]. r²SCAN's relaxation has 0.1 eV of smearing, and k-points that span 40 Å or more. With those it also tried a start with parallel moments and one with mixed signs. No moment of 0.1 μB stayed that lowers the cell by 3 meV, so the final runs start with no spin.", "tests": "Our sums gave free electrons' exact conductance within 1% in one, two and three dimensions, but they can miscount at a node or a small gap, usually upwards, unless the mesh there is very fine. Several metals' bulk conductances are within about 1% of those that a second code, our DFT code, gave by another method, and CoSi's and CuAl2's within 3%. A finer mesh moved most tested bulks' by at most about 1%. In seven films, of Cu, Ru, Mo, NiAl, MoP, CoSi and NbAs, a cutoff of 600 eV, 5 Å more vacuum, denser k-points or a finer mesh for the bands moved r²SCAN's conductance by at most 1.1%, its excess energy by 0.4% and its work function by 0.03 eV (0.7%). ", "lab_check": "The conductance hasn't been checked against measurements. The work functions missed our check, on 24 clean faces of ten elements, in films of 1.5 nm or more, against Derry, Kern and Worth's recommended values (as arXiv:1902.07811 quotes them). On average r²SCAN's were 0.28 eV (5.9%) off, PBEsol's 0.20 eV (4.2%) and RPBE's 0.41 eV (8.7%), mostly too low, where our mark was 5%. Their changes between faces were 38 to 43% off, against a mark of 35%, though about 89% had the right sign.", "results": {"r²SCAN": {"ballistic_conductance_along": {"[1-1-1]": {"in_quanta_of_2e2_over_h_per_nm_of_width": 36.2, "per_area_of_the_cross_section_per_fOhm_m2": 0.968, "the_bulk's_per_fOhm_m2": 1.2, "over_the_bulk's": 0.804, "over_the_bare_film's": 0.781, "quanta_with_the_chemical_potential_shifted_by_eV": {"-0.2": 36.4, "-0.1": 37.3, "+0.1": 36.1, "+0.2": 39.7}, "conductivity_over_the_bulk's_if_all_states_had_one_lifetime": 0.647}, "[001]": {"in_quanta_of_2e2_over_h_per_nm_of_width": 34.4, "per_area_of_the_cross_section_per_fOhm_m2": 0.919, "the_bulk's_per_fOhm_m2": 1.23, "over_the_bulk's": 0.746, "over_the_bare_film's": 0.721, "quanta_with_the_chemical_potential_shifted_by_eV": {"-0.2": 35.2, "-0.1": 35.4, "+0.1": 33.1, "+0.2": 36.3}, "conductivity_over_the_bulk's_if_all_states_had_one_lifetime": 0.599}}, "density_of_states_at_the_chemical_potential_per_eV_and_atom_of_the_conductor": 0.571, "the_bulk's_density_of_states": 0.543, "mean_of_the_two_faces'_work_functions_eV": 5.07, "adsorption_energy_eV_per_atom": -1.66}, "PBEsol": {"lengths_scaled_by": 0.992, "ballistic_conductance_along": {"[1-1-1]": {"in_quanta_of_2e2_over_h_per_nm_of_width": 38.1, "per_area_of_the_cross_section_per_fOhm_m2": 1.03, "the_bulk's_per_fOhm_m2": 1.29, "over_the_bulk's": 0.795, "over_the_bare_film's": 0.775, "quanta_with_the_chemical_potential_shifted_by_eV": {"-0.2": 38.0, "-0.1": 39.2, "+0.1": 38.6, "+0.2": 42.9}, "conductivity_over_the_bulk's_if_all_states_had_one_lifetime": 0.635}, "[001]": {"in_quanta_of_2e2_over_h_per_nm_of_width": 35.6, "per_area_of_the_cross_section_per_fOhm_m2": 0.96, "the_bulk's_per_fOhm_m2": 1.31, "over_the_bulk's": 0.732, "over_the_bare_film's": 0.717, "quanta_with_the_chemical_potential_shifted_by_eV": {"-0.2": 36.7, "-0.1": 36.2, "+0.1": 35.0, "+0.2": 38.4}, "conductivity_over_the_bulk's_if_all_states_had_one_lifetime": 0.59}}, "density_of_states_at_the_chemical_potential_per_eV_and_atom_of_the_conductor": 0.61, "the_bulk's_density_of_states": 0.584, "mean_of_the_two_faces'_work_functions_eV": 5.1, "adsorption_energy_eV_per_atom": -1.72}, "RPBE": {"lengths_scaled_by": 1.0062, "ballistic_conductance_along": {"[1-1-1]": {"in_quanta_of_2e2_over_h_per_nm_of_width": 36.7, "per_area_of_the_cross_section_per_fOhm_m2": 0.974, "the_bulk's_per_fOhm_m2": 1.22, "over_the_bulk's": 0.798, "over_the_bare_film's": 0.774, "quanta_with_the_chemical_potential_shifted_by_eV": {"-0.2": 36.8, "-0.1": 37.1, "+0.1": 36.9, "+0.2": 41.0}, "conductivity_over_the_bulk's_if_all_states_had_one_lifetime": 0.626}, "[001]": {"in_quanta_of_2e2_over_h_per_nm_of_width": 34.6, "per_area_of_the_cross_section_per_fOhm_m2": 0.918, "the_bulk's_per_fOhm_m2": 1.25, "over_the_bulk's": 0.737, "over_the_bare_film's": 0.721, "quanta_with_the_chemical_potential_shifted_by_eV": {"-0.2": 35.5, "-0.1": 35.1, "+0.1": 33.6, "+0.2": 37.9}, "conductivity_over_the_bulk's_if_all_states_had_one_lifetime": 0.586}}, "density_of_states_at_the_chemical_potential_per_eV_and_atom_of_the_conductor": 0.643, "the_bulk's_density_of_states": 0.602, "mean_of_the_two_faces'_work_functions_eV": 4.86, "adsorption_energy_eV_per_atom": -1.23}}, "agreement_on_the_conductance_per_area": {"[1-1-1]": {"range_across_methods_as_percent_of_their_mean": 6, "it_is": "below the bulk's in every method"}, "[001]": {"range_across_methods_as_percent_of_their_mean": 4, "it_is": "below the bulk's in every method"}}, "inside_the_film": {"about": "In r²SCAN. The shares of the conductance along [1-1-1] weigh each state by its projections on the atoms' spheres, which favour d orbitals.", "layers": 13, "spacings_of_the_top_layers_in_the_bulk_and_here_A": [[2.23, 2.229], [2.23, 2.236], [2.23, 2.23]], "the_cover": {"atoms_per_nm2": 7.1, "height_over_the_conductor's_highest_atom_A": 1.02, "bonds_within_1.25_times_its_shortest_A": {"Mo": [1.95, 1.95, 2.07]}, "percent_of_the_conductance": 0.7}, "percent_of_the_conductance_by_layer_from_the_top": [["Mo2", 9.1], ["Mo2", 6.0], ["Mo2", 6.1], ["Mo2", 6.8], ["Mo2", 7.2], ["Mo2", 7.4], ["Mo2", 7.5], ["Mo2", 7.4], ["Mo2", 7.3], ["Mo2", 7.3], ["Mo2", 7.2], ["Mo2", 6.9], ["Mo2", 13.1]], "surface_states": {"about": "States with over three quarters of their weight within 5 Å of the outermost atoms. We haven't tested which of them are topological.", "percent_of_the_conductance": 14, "percent_of_the_atoms_that_lie_there": 41}}, "structure_in_r²SCAN": {"repeat_A": [[1.821, 2.5753, 0.0], [-3.642, 2.5753, 0.0]], "currents'_directions": {"[1-1-1]": [1.0, 0.0, 0.0], "[001]": [0.577, 0.816, 0.0]}, "atoms_A": [["Mo", 0.002, 0.015, 7.613], ["Mo", 0.913, 1.302, 9.733], ["Mo", 0.002, 0.015, 11.982], ["Mo", 0.912, 1.303, 14.211], ["Mo", 0.001, 0.016, 16.445], ["Mo", 0.911, 1.304, 18.67], ["Mo", 0.0, 0.017, 20.906], ["Mo", 0.91, 1.304, 23.126], ["Mo", 0.001, 0.016, 25.371], ["Mo", 0.912, 1.303, 27.587], ["Mo", 0.001, 0.016, 29.835], ["Mo", 0.922, 1.296, 32.024], ["Mo", -0.005, 0.02, 34.385], ["Mo", -0.908, 2.59, 7.609], ["Mo", 0.003, 3.877, 9.736], ["Mo", -0.909, 2.59, 11.978], ["Mo", 0.001, 3.878, 14.217], ["Mo", -0.91, 2.591, 16.44], ["Mo", 0.0, 3.879, 18.676], ["Mo", -0.911, 2.592, 20.897], ["Mo", 0.0, 3.879, 23.14], ["Mo", -0.91, 2.591, 25.355], ["Mo", 0.002, 3.878, 27.602], ["Mo", -0.911, 2.592, 29.813], ["Mo", 0.004, 3.877, 32.096], ["Mo", -0.879, 2.569, 34.195], ["N", 0.495, 1.598, 35.408]]}, "run_times": ["r²SCAN relaxation of a bulk crystal, in VASP, 2 runs (1 atoms): 13 to 24 s each on 16 vCPUs (AMD EPYC).", "r²SCAN bands of a bulk crystal, in VASP (1 atoms): 185 s on 16 vCPUs (AMD EPYC).", "PBEsol relaxation of a bulk crystal, in VASP, 2 runs (1 atoms): 6 to 12 s each on 16 vCPUs (AMD EPYC).", "PBEsol bands of a bulk crystal, in VASP (1 atoms): 104 s on 16 vCPUs (AMD EPYC).", "RPBE relaxation of a bulk crystal, in VASP, 2 runs (1 atoms): 9 to 10 s each on 16 vCPUs (AMD EPYC).", "RPBE bands of a bulk crystal, in VASP (1 atoms): 79 s on 16 vCPUs (AMD EPYC).", "PBEsol relaxation of a film, in VASP, 2 runs (13 atoms): 993 to 2,656 s each on 16 vCPUs (AMD EPYC).", "r²SCAN relaxation of a film, in VASP (13 atoms): 4,525 s on 16 vCPUs (AMD EPYC).", "r²SCAN single point of a film, in VASP, 3 runs (13 atoms): 1,077 to 5,981 s each on 16 vCPUs (AMD EPYC, Intel Xeon).", "r²SCAN bands of a film, in VASP (13 atoms): 3,092 s on 16 vCPUs (AMD EPYC).", "r²SCAN single point of a bulk crystal, in VASP (1 atoms): 61 s on 16 vCPUs (AMD EPYC).", "PBEsol bands of a film, in VASP (13 atoms): 1,676 s on 16 vCPUs (AMD EPYC).", "PBEsol single point of a bulk crystal, in VASP (1 atoms): 27 s on 16 vCPUs (AMD EPYC).", "RPBE bands of a film, in VASP (13 atoms): 2,065 s on 16 vCPUs (AMD EPYC).", "RPBE single point of a bulk crystal, in VASP (1 atoms): 32 s on 16 vCPUs (AMD EPYC).", "PBEsol relaxation of a film, in VASP, 7 runs (27 atoms): 436 to 8,637 s each on 32 vCPUs (AMD EPYC, Intel Xeon).", "PBEsol relaxation of a film, in VASP, which ended unfinished (27 atoms): 7,890 s on 32 vCPUs (Intel Xeon).", "r²SCAN relaxation of a film, in VASP (27 atoms): 8,324 s on 32 vCPUs (AMD EPYC).", "r²SCAN single point of a film, in VASP, 2 runs (27 atoms): 5,753 to 6,266 s each on 32 vCPUs (AMD EPYC, Intel Xeon).", "r²SCAN bands of a film, in VASP (27 atoms): 8,914 s on 32 vCPUs (AMD EPYC).", "r²SCAN relaxation of a molecule, in VASP, 2 runs (2 atoms): 21 to 35 s each on 16 vCPUs (AMD EPYC).", "r²SCAN single point of a molecule, in VASP (2 atoms): 20 s on 16 vCPUs (AMD EPYC).", "PBEsol bands of a film, in VASP (27 atoms): 4,556 s on 32 vCPUs (Intel Xeon).", "PBEsol single point of a film, in VASP (13 atoms): 422 s on 16 vCPUs (Intel Xeon).", "PBEsol relaxation of a molecule, in VASP, 2 runs (2 atoms): 8 to 25 s each on 16 vCPUs (AMD EPYC, Intel Xeon).", "PBEsol single point of a molecule, in VASP (2 atoms): 11 s on 16 vCPUs (AMD EPYC).", "RPBE bands of a film, in VASP (27 atoms): 3,167 s on 32 vCPUs (Intel Xeon).", "RPBE single point of a film, in VASP (13 atoms): 683 s on 16 vCPUs (AMD EPYC).", "RPBE relaxation of a molecule, in VASP, 2 runs (2 atoms): 7 to 18 s each on 16 vCPUs (AMD EPYC, Intel Xeon).", "RPBE single point of a molecule, in VASP (2 atoms): 19 s on 16 vCPUs (AMD EPYC)."]}